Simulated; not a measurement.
{"formula": "Tl2WOCl5", "space_group": "I4mm", "property": "relaxed structure and formation energy", "method": {"name": "r²SCAN+U+rVV10 (U = 3 eV on W)", "program": "dft", "known_error": "On oxides and halides with a U in our tests, it missed measured formation enthalpies by 0.03 eV per atom and volumes by 2% on average. Its competing phases and elements may have used any of our builds. Put on one zero, their energies agreed within 0.13 meV per atom in nine of ten, but about one magnetic run in fifty ended in another state."}, "notes": ["A learned potential took the relaxation's first steps, and DFT finished it. No distortion of lower symmetry was looked for, except any that an order of spins or orbitals brings, so the crystal may be unstable against one.", "The values with spin–orbit coupling rest on a further run, with no atom moved and the spins started along c. All the others leave it out.", "The hull is built from a list of measured and predicted phases of these elements, in the same method. Most of those were relaxed by a learned potential and then loosely by DFT, which in a few left the potential's cell as it was.", "The energies of the metals with a U, and of O₂, F₂ and Cl₂, each have a shift that is fitted to measured formation enthalpies.", "A label such as Cl1 counts that element's sites, in the structure's order.", "The formation energy is relative to hcp Tl, W's fitted energy, O₂'s fitted energy and Cl₂'s fitted energy.", "Our list of phases has no other structure of this formula, so none was compared.", "Its gap is called direct or indirect in the zone of the magnetic cell, which is twice as large as the crystal's primitive cell and folds its bands.", "The formation energy isn't corrected for spin–orbit coupling.", "The magnetic orders were compared without spin–orbit coupling, which is strong on W, and can change which is lowest.", "r²SCAN+U+rVV10 can choose the wrong magnetic order, or give one to a crystal that really has none.", "A U can give moments to a compound with one d electron that really has none, as it does the metal SrVO₃, and VO₂, whose ions really pair."], "caution": "Some of these results are doubtful; see the notes after them.", "structure": {"cell": {"a": 6.907, "c": 9.437}, "sites": [["Tl", "4b", 0, 0.5, 0], ["W", "2a", 0, 0, 0.2301], ["O", "2a", 0, 0, 0.0493], ["Cl", "2a", 0, 0, 0.4977], ["Cl", "8c", 0.2447, 0.2447, 0.2551]], "relaxed_in": "r²SCAN+U+rVV10 (U = 3 eV on W)", "before_relaxation": {"source": "a calculated one from the Alexandria database", "space_group": "I4mm", "cell": {"a": 7.16, "c": 9.93}, "sites": [["Tl", "4b", 0, 0.5, 0], ["W", "2a", 0, 0, 0.2478], ["O", "2a", 0, 0, 0.0709], ["Cl", "2a", 0, 0, 0.5021], ["Cl", "8c", 0.24, 0.24, 0.2686]]}}, "values": {"formation_energy_eV_per_atom": -1.292, "energy_above_hull_meV_per_atom": 14, "band_gap_eV": 2.73, "gap_is_direct": false, "least_direct_gap_eV": 3.0, "density_g_per_cm3": 5.8, "volume_Å3_per_atom": 25.01, "magnetic_order": "antiferromagnetic", "kind_of_order_is_decided_in_this_method": true, "net_moment_μB_per_formula_unit": 0.0, "band_gap_with_spin_orbit_eV": 2.62, "dimensions_of_bonding": 3, "is_polar": true, "nearest_neighbours_Å": {"W–O": 1.71, "W–Cl": 2.4, "Tl–Cl": 3.36}, "neighbours": {"Tl": "10 Cl (4 at 3.36, 4 at 3.43 and 2 at 3.45 Å)", "W": "1 O at 1.71 Å and 5 Cl (4 at 2.40 and 1 at 2.53 Å) [WOCl₅ octahedron, uneven bonds, angles 84 to 96°]", "O": "1 W at 1.71 Å", "Cl1": "1 W at 2.53 Å and 4 Tl at 3.45 Å", "Cl2": "1 W at 2.40 Å and 4 Tl (2 at 3.36 and 2 at 3.43 Å)"}, "shortest_distances_of_other_pairs_Å": {"Tl–O": 3.48}, "lowest_mixture_of_other_formulas": [{"formula": "Tl2WCl6", "space_group": "Fm-3m", "share_of_atoms": 0.667, "formation_energy_eV_per_atom": -1.171, "structure_is_from": "the Materials Project"}, {"formula": "Tl2Cl3", "space_group": "Pnma", "share_of_atoms": 0.185, "formation_energy_eV_per_atom": -1.08, "structure_is_from": "the Materials Project"}, {"formula": "WO3", "space_group": "P2_1/c", "share_of_atoms": 0.148, "formation_energy_eV_per_atom": -2.194, "structure_is_from": "the Materials Project"}], "energy_above_that_mixture_meV_per_atom": 14}, "notes_on_the_results": {"notes": ["Through its 10 Cl, Tl shares faces with 6 Tl and 2 W, edges with 2 W, and corners with 10 Tl. Through its 1 O and 5 Cl, W shares faces with 4 Tl, and edges with 4 Tl.", "Occupations of the d shells' natural orbitals, out of 1 for each spin, with U = 3 eV on W: W, majority 0.99, 0.44, 0.39, 0.35 × 2 and minority 0.40, 0.38, 0.30 × 2, 0.16.", "The electrons with a U may settle in several states, and this is the lowest that a search found in this cell.", "The gap in r²SCAN+U+rVV10 may be too narrow, but a U on Mo or W can also open a gap in a crystal that is really a metal."]}, "run_times": {"relaxation_and_ground_state": ["The learned potential PET-MAD, first guess at the structure, which DFT may not use (9 atoms): 9 s on 4 vCPUs (AMD EPYC).", "r²SCAN+U+rVV10 single point, 10 runs: from 8 s (9 atoms, 3×3×3 k-mesh, light settings) to 22 s (18 atoms, 16 k-points, spin-polarised, light settings) on 4 vCPUs (Intel Xeon), summing to 2.7 min.", "r²SCAN+U+rVV10 search for the lowest filling of the orbitals, 2 runs (spin-polarised, light settings): 24 s (9 atoms, 16 k-points) and 65 s (18 atoms, 8 k-points) on 4 vCPUs (Intel Xeon).", "r²SCAN+U+rVV10 relaxation, 3 runs (spin-polarised): from 9 s (9 atoms, 192 k-points, 2 steps) to 43 s (18 atoms, 96 k-points, 4 steps) on 16 vCPUs (Intel Xeon), summing to 79 s.", "r²SCAN+U+rVV10 single point with band energies, 3 runs (18 atoms, spin-polarised): from 14 s (16 k-points, bands at 12 k-points) to 36 s (96 k-points, bands at 30 k-points) on 16 vCPUs (Intel Xeon), summing to 82 s.", "r²SCAN+U+rVV10+SOC single point with band energies, 2 runs (18 atoms, 16 k-points): 35 s (bands at 12 k-points) and 48 s (with a search for the band edges over many further k-points) on 16 vCPUs (Intel Xeon).", "Together these used 83 vCPU-minutes."]}}